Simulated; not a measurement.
{"formula": "SrNb2O6", "space_group": "P2_1/c", "property": "point defect", "of": {"defect": "N on O's site", "site": ["O", "4e", 0.4491, 0.6421, 0.7129]}, "method": {"name": "r²SCAN supercell at one k-point, searched from several starting structures in PBEsol, relaxed in VASP, given its energies by single points in our DFT code, corrected for its size, and set against HSE06's band edges", "program": "VASP 6.6.1 for the supercells' structures, with our DFT code for their energies, our DFT code for the band edges and the permittivity, and pydefect 0.10.1 for the correction", "known_error": "Twenty-four acceptors' levels were 0.26 eV from measured ones on average, and mostly too deep; formation energies were 0.5 eV off for Schottky and Frenkel pairs, nearly all in halides, and a like calculation of neutral oxygen vacancies was 0.8 eV off. All those tests but the oxygen vacancies' had VASP's energies for the supercells, and not our DFT code's. The cells weren't relaxed again in our DFT code, which would usually change the energies only slightly. A capture's relaxation and emission peak are more sensitive to that."}, "notes": ["Its structure at a charge of +1 isn't described here, and may differ by bonds that are broken or made. No charge more positive than +3 was calculated, though it may reach one, so a level may be missing, and the formation energy too high. Only the nearest neighbours are listed, so longer bonds may be left out. In such a compound of Nb, HSE06's gap may be too wide as well as too narrow, and the levels' depths err with it. The edges' error also passes into the formation energies of charged states, and of those with a shallow or localised carrier.", "The remaining notes are on the crystal's structure and ground state.", "In a wide-gap oxide of Ti, V, Nb, Ta, Mo or W, the gap in r²SCAN is typically 0 to 15% below the measured edge of absorption, by our tests."], "caution": "Some of these results are doubtful; see the notes after them.", "values": {"host_band_gap_eV": 4.53, "stable_charges": null, "transition_levels": [{"charges": "+3/+2", "above_valence_band_eV": 1.77, "below_conduction_band_eV": 2.76}, {"charges": "+2/+1", "above_valence_band_eV": null, "below_conduction_band_eV": null}, {"charges": "+1/-1", "above_valence_band_eV": null, "below_conduction_band_eV": null}], "formation_energy_with_fermi_level_at_valence_band_top_eV": {"+3": null, "+2": null, "+1": null, "0": 2.64, "-1": 4.58}, "formation_energy_with_fermi_level_in_mid_gap_eV": null, "growth_for_these_energies": {"favours_the_defect": "most", "chemical_potentials_from_elements_at_0_K_eV": {"N": -1.03, "O": -3.58}, "in_equilibrium_with": ["N₂ gas at 1000 K and 1 bar", "solid Sr₂Nb₂O₇ from the Materials Project", "solid NbN from the Materials Project"]}, "unpaired_electrons": {"+3": null, "+2": null, "+1": 0, "-1": 0}, "capture_of_a_carrier": {"charge_before": 0, "captures": "electron", "zero_phonon_line_eV": 2.6, "relaxation_energy_eV": null, "mean_phonon_energy_meV": null, "huang_rhys_factor": null, "classical_barrier_to_nonradiative_capture_eV": null, "emission_peak_if_radiative_eV": null, "emission_width_at_300_K_eV": null}}, "structure": {"cell": {"a": 7.717, "b": 5.601, "c": 11.046, "beta": 90.32}, "sites": [["Sr", "4e", 0.2499, 0.0352, 0.0391], ["Nb", "4e", 0.0122, 0.5258, 0.144], ["Nb", "4e", 0.4765, 0.0336, 0.3573], ["O", "4e", 0.0336, 0.7187, 0.9743], ["O", "4e", 0.0483, 0.6373, 0.712], ["O", "4e", 0.2486, 0.1408, 0.3711], ["O", "4e", 0.2508, 0.0328, 0.6462], ["O", "4e", 0.4491, 0.6421, 0.7129], ["O", "4e", 0.4668, 0.7195, 0.9743]], "relaxed_in": "r²SCAN", "starting_structure": "a measured one from the Crystallography Open Database"}, "ground_state": {"method": "r²SCAN", "program": "our DFT code", "energy_above_hull_meV_per_atom": 0, "magnetic_order": "none"}, "notes_on_the_results": {"notes": ["Charges from +3 to −1 were calculated, in a supercell of 72 atoms whose images lie 9.5 Å apart. There, at one mean-value k-point, away from Γ, VASP relaxed 16 defect structures with PBEsol, and then, with r²SCAN, the best at each charge that the defect held. A relaxation stops, often at its first step in the second functional, once it is predicted to gain under 4 meV more in the first or 8 meV in the second, and that gain is counted. One that runs out of steps may have up to 50 meV left. The size correction (after Kumagai and Oba) uses a static permittivity of 16 to 51 by axis. Of three sites it is on the one that is lowest at a charge of −1, by 0.10 and 0.17 eV in PBEsol. Its other charges were started only there, and on another site its levels may differ. Of the six sites that O has, only three were calculated.", "Aligned by the mean electrostatic potential, HSE06's valence-band top lies 0.72 eV below r²SCAN's, and its conduction-band bottom 0.30 eV above r²SCAN's, whose gap is 3.51 eV with the supercell's settings. Unless it is said below, a deep level stays put while those edges move, so its depth changes by that edge's shift.", "The formation energies and levels are from single points in our DFT code with r²SCAN, at the same k-point, on the structures that VASP relaxed: the perfect cell's and the defect's at charges of +3, +2, +1, 0 and −1. The elements' energies are our DFT code's too, as the chemical potentials are. The structures, the spins, the orbitals that decide which states count and the relaxation that follows a capture are VASP's. So are r²SCAN's own gap and band edges above, and the energy by which the perfect crystal traps a carrier, which therefore compares only roughly with the energies here.", "At a charge of −1, it has 2 Nb at 1.85 to 1.98 Å, where O had 2 Nb at 1.88 to 2.06 Å. At a charge of +2, with one unpaired electron and 83% of the atoms' spin on one N and one O, it has 1 O at 1.33 Å and 1 Nb at 2.17 Å, where O had 2 Nb at 1.88 to 2.06 Å (of which 1 Nb is now 2.15 Å away), and lies 0.5 Å off the site, and one O atom has moved 1.1 Å towards the defect's site. At a charge of +3, it has 2 O at 1.42 to 1.45 Å, where O had 2 Nb at 1.88 to 2.06 Å (of which 2 Nb are now 2.26 to 2.79 Å away), and lies 1.6 Å off the site.", "At a charge of 0 the defect can capture an electron from the conduction-band bottom, which frees 2.60 eV. The energy that the atoms then give to phonons is too sensitive to the small forces that were left on the initial structure, so it isn't given, and nor is what follows from it. Any error in HSE06's gap passes into these energies. This capture is at the level (0/−1), 1.94 eV above the valence-band top and 2.60 eV below the conduction-band bottom. That isn't among the levels above, since the state at a charge of 0 misses being stable by 0.17 eV where it comes nearest. In that state, with one unpaired electron and 64% of the atoms' spin on one N, it has 2 Nb at 1.96 to 2.08 Å and 1 Sr at 2.65 Å, where O had 2 Nb at 1.88 to 2.06 Å and 1 Sr at 2.65 Å. The electron is taken from its band's edge, though by this method it first traps itself in this crystal, by perhaps 0.20 eV, which would lower the zero-phonon line by as much.", "The closed shell at a charge of +1 came out unstable beside a stable open one, from whose structure it wasn't started. So a lower form or spin of it may have been missed, and its energy and levels aren't settled. That charge may be the lowest in mid-gap, so the energy there isn't settled.", "These numbers aren't settled, and are only for information. With the Fermi level at the valence-band top, the formation energy came out at 0.59 eV at a charge of +1.", "N₂ and O₂ are taken as no richer than at 1000 K and 1 bar, and all else is at 0 K. With the Fermi level near enough to the valence-band top its energy is below zero, so it would form until it had pushed the Fermi level back.", "With two or more holes, this defect may have a lower structure than the search found, since the atoms around it can then bond or move in more ways than were tried. So the values that this is likeliest to change aren't given, and the others are for the structures that were found."]}, "run_times": {"this_property": ["Our DFT code, r²SCAN single point, 8 runs: from 15 s (72 atoms, 1 k-point, charged cell) to 54 s (36 atoms, 90 k-points) on 4 vCPUs (Intel Xeon), summing to 3.5 min.", "Our DFT code, HSE06 single point (36 atoms, 18 k-points): 1.7 min on 16 vCPUs (AMD EPYC 9R45).", "Our DFT code, r²SCAN single point with band energies (36 atoms, 48 k-points, bands at 4 k-points): 35 s on 4 vCPUs (Intel Xeon 6975P-C).", "Our DFT code, r²SCAN DFPT Γ-point phonons, permittivity and Born charges with their ground state (36 atoms, 24 k-points, further k-points of its own for the field's response): 7 s on one H100 GPU.", "pydefect, finite-size charge corrections, 19 runs: 2 to 3 s each on 4 vCPUs, summing to 44 s.", "Its runs, timed or not, include those on the perfect crystal, and any on an element, but not those behind its hull of competing phases."]}}